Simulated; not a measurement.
{"formula": "K3MnCrO8", "space_group": "R3m", "property": "dielectric response", "method": {"name": "r²SCAN perturbation theory, at 0 K", "program": "dft", "known_error": "In our tests against measurements, in r²SCAN, electronic permittivities under 5, in transition metals' compounds, were typically 10% off (4 crystals), and static ones under 20 were 4% off (85, mostly measured at room temperature)."}, "notes": ["In our tests on crystals that have gaps under 1.5 eV and no Pb or Bi, the electronic permittivity was up to 40% off.", "The indices and the reflectance, at normal incidence, hold well below the gap and above the vibrations, and the polarisability is by Clausius and Mossotti's relation. A single permittivity is a mean over directions, and the single index and the reflectance follow from the mean electronic permittivity. The principal indices are listed lowest first, and the birefringence is their spread.", "Tensors have x along a and y in the plane of a and b, and a Born tensor is that of the atom at its site's listed position, with a row for each direction of the field. An element's sites are numbered in the structure's order.", "The listed frequencies are harmonic, at Γ and transverse, with each degenerate set given once. Stability away from Γ wasn't calculated.", "The static permittivity is for a cell that keeps its shape, so it leaves out any part from a piezoelectric strain."], "caution": "Some of these results are doubtful; see the notes after them.", "values": {"static_permittivity": 7.54, "electronic_permittivity": 3.05, "ionic_permittivity": 4.49, "refractive_index": 1.75, "principal_refractive_indices": [1.698, 1.698, 1.841], "birefringence": 0.143, "reflectance_below_the_gap": 0.074, "electronic_polarisability_Å3_per_formula_unit": 19.6, "static_permittivity_tensor": [[8.46, 0, 0], [0, 8.46, 0], [0, 0, 5.72]], "electronic_permittivity_tensor": [[2.88, 0, 0], [0, 2.88, 0], [0, 0, 3.39]], "born_charges_e": [{"site": "K1", "mean": 1.35, "tensor": [[1.25, 0, 0], [0, 1.25, 0], [0, 0, 1.53]]}, {"site": "K2", "mean": 1.25, "tensor": [[1.36, 0, 0], [0, 1.36, 0], [0, 0, 1.03]]}, {"site": "K3", "mean": 1.34, "tensor": [[1.32, 0, 0], [0, 1.32, 0], [0, 0, 1.37]]}, {"site": "Mn", "mean": 2.36, "tensor": [[2.39, 0, 0], [0, 2.39, 0], [0, 0, 2.31]]}, {"site": "Cr", "mean": 2.83, "tensor": [[2.8, 0, 0], [0, 2.8, 0], [0, 0, 2.88]]}, {"site": "O1", "mean": -0.93, "tensor": [[-0.3, 0, 0], [0, -0.3, 0], [0, 0, -2.17]]}, {"site": "O2", "mean": -1.32, "tensor": [[-0.63, 0, 0], [0, -0.63, 0], [0, 0, -2.69]]}, {"site": "O3", "mean": -1.38, "tensor": [[-2.01, 0.75, 0.51], [0.75, -1.14, -0.29], [0.48, -0.28, -0.99]]}, {"site": "O4", "mean": -0.91, "tensor": [[-1.51, 0.61, 0.41], [0.61, -0.81, -0.24], [0.33, -0.19, -0.42]]}], "infrared_active_frequencies_cm-1": [48, 79, 108, 111, 115, 131, 151, 151, 157, 171, 361, 379, 400, 415, 423, 424, 904, 911, 929, 936, 969, 1009], "permittivity_that_each_adds": [1.41, 0.0, 0.0, 0.03, 1.26, 0.38, 0.4, 0.01, 0.49, 0.15, 0.0, 0.0, 0.01, 0.01, 0.0, 0.0, 0.14, 0.0, 0.06, 0.02, 0.08, 0.03], "other_optical_frequencies_cm-1": [63, 105], "highest_polar_longitudinal_frequency_cm-1": 1027}, "structure": {"cell": {"a": 5.755, "c": 21.16}, "sites": [["K", "3a", 0, 0, 0], ["K", "3a", 0, 0, 0.1935], ["K", "3a", 0, 0, 0.4054], ["Mn", "3a", 0, 0, 0.6066], ["Cr", "3a", 0, 0, 0.7921], ["O", "3a", 0, 0, 0.5316], ["O", "3a", 0, 0, 0.8696], ["O", "9b", 0.1547, 0.8453, 0.7653], ["O", "9b", 0.1821, 0.8179, 0.2984]], "relaxed_in": "r²SCAN", "starting_structure": "a calculated one from the Materials Project"}, "ground_state": {"method": "r²SCAN", "program": "dft", "energy_above_hull_meV_per_atom": 8, "magnetic_order": "none"}, "notes_on_the_results": {"notes": ["The least direct gap is only 1.11 eV in r²SCAN, whose gaps are usually too narrow, so the electronic permittivity and the figures that grow with it may be too large. In our tests r²SCAN's ε∞ was 7% above measurement in GaAs, but 29% in Cu₂O, whose band edge has d states.", "Of the 4.49 that the ions add to the mean permittivity, 1.41 comes from the vibration at 48 cm⁻¹ (kinetic energy 50% O and 48% K), 1.26 from that at 115 cm⁻¹ (75% K and 17% O) and 0.49 from that at 157 cm⁻¹ (80% K and 11% O). The polar vibrations' mean frequency, weighted by what each adds and taken over inverse squares, is 76 cm⁻¹.", "The lowest optical vibration's kinetic energy is 50% O and 48% K, and the highest one's 69% O and 30% Mn.", "The remaining notes are on the crystal's structure and ground state.", "At its size, the gap in r²SCAN is typically 20 to 40% too narrow, by our tests, and can be under half the real one."]}, "run_times": {"this_property": ["r²SCAN DFPT Γ-point phonons, permittivity and Born charges with their ground state (13 atoms, 128 k-points, further k-points of its own for the field's response): 52 s on 16 vCPUs (AMD EPYC)."]}}